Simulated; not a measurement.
{"material": "I4/mmm Pa(101) on P6₃/mmc Pt₂Si₃(0001)", "family": "joints between two conductors", "design": {"substrate": "Pt2Si3", "film": "Pa", "fit": 1}, "method": "One abrupt interface between two stoichiometric slabs in vacuum, at 0 K, with the film strained to the substrate. Indices are on the axes of each space group's standard setting. Each crystal was relaxed beforehand in r²SCAN+rVV10 in VASP. The learned potential PET-MAD ranked its faces and endings, and with D3 chose the arrangement, and but for magnetic metals and some other magnets set the film's thinning and inner displacements and each slab's far face, which DFT holds as they are. r²SCAN+rVV10 in our DFT code (PAW, 480 eV, dipole correction) relaxed up to 6 Å on each side of the interface, and the same atoms of each slab alone, for up to three pairs of endings. The values are those of the pair with the highest work of separation less the cost of its two cuts, which is the potential's less what the bare slabs gain in DFT.", "check_against_measurements": {"summary": "The works were compared with published values for 30 pairs. The 6 pairs of solid elements, whose values rest on estimated surface energies, were 0.27 J/m² off (root mean square), but the 24 of a metal on a carbide, nitride or boride, mostly measured as liquid drops and then raised by 28% (the median by which the solid metals' calculated surface energies exceed their liquids' measured surface tensions), were 1.3 J/m² too high on average, and their differences hardly beat predicting none (1.15 against 1.26 J/m²). The work functions of 41 faces, nearly all of elements, were 0.31 eV off, and 0.11 eV too low on average. Works between other compounds, and the distance, are unchecked. About a fifth of the library was added after this comparison: most of its magnets, ordered alloys and semimetals, every crystal of over 24 atoms, and those with Pr, Nd or a noble gas.", "properties": {"work of separation": {"bar": "missed, with an error in a change of 1.18 J/m², against a bar of 0.45 and 1.44 for predicting no change", "least_change_taken_as_resolved": "1.45 J/m²"}, "contact potential": {"bar": "missed, with an error in a change of 0.41 eV, against a bar of 0.30 and 0.82 for predicting no change", "least_change_taken_as_resolved": "0.45 eV"}}}, "warnings": ["Nothing tests how far the two crystals would react in time, or whether this interface could be grown. Other faces, endings or oxygen contents can give very different values."], "caution": "Some of these results are doubtful; see the notes after them.", "substrate": {"formula": "Pt2Si3", "space_group": "P6_3/mmc", "lattice_lengths_A": [3.903, 3.903, 12.003], "face": "(0001)", "cells_in_the_ending": 1, "outer_planes_before_relaxing": "Si, Pt at 0.9 Å, Si at 2.2 Å", "on_the_relaxed_bare_face": "each element's outermost atom lies at a depth of 0.0 Å for Si and 0.7 Å for Pt", "bare_work_function_eV": 4.39}, "film": {"formula": "Pa", "space_group": "I4/mmm", "lattice_lengths_A": [3.911, 3.911, 3.18], "face": "(101)", "cells_in_the_ending": 1, "outer_planes_before_relaxing": "Pa, Pa at 2.5 Å", "note": "The lattice lengths are the unstrained crystal's, and the bare levels the strained film's.", "bare_work_function_eV": 3.57}, "fit": "8 cells of Pa(101) on 6 of Pt₂Si₃(0001), with [010] along [11-20], in 79.1 Å² and 100 atoms; the film is strained by +0.6% and −0.2% in the plane and −0.4% along its normal", "values": {"work_of_separation_J_per_m2": 3.47, "shortest_distance_across_A": 2.82, "contact_potential_eV": -0.82}, "standard_errors": {"work_of_separation_J_per_m2": 0.02, "contact_potential_eV": 0.04, "shortest_distance_across_A": 0.01}, "definitions": {"work_of_separation_J_per_m2": "The energy to part the interface into two relaxed slabs, with the film still strained.", "shortest_distance_across_A": "The shortest distance between an atom of the substrate and one of the film.", "contact_potential_eV": "The film's work function less the substrate's, on the bare faces that join.", "standard_errors": "Rough allowances for tied endings, a field in a slab, charge in r²SCAN's bands or a semimetal's gap on the k-mesh. They aren't statistical, and leave out the method's own error."}, "search": ["the learned potential PET-MAD, with D3's dispersion, relaxed 48 placings of 3 pairs of endings, and has a work of separation of 3.87 J/m² for this one", "Pt₂Si₃ ends, before relaxing and in one cell of its face, in Si, Pt at 0.9 Å, Si at 2.2 Å"], "other_endings": ["in the same DFT with Pt₂Si₃ ending in Pt, Si at 0.9 Å, Si at 2.4 Å, which ranks 0.05 J/m² behind: contact potential −0.89 eV and work of separation 3.51 J/m², with a bare work function of 4.46 eV for Pt₂Si₃ and Pa–Pt nearest across (its joined cell's furthest atom, of Pa, moved 0.52 Å; less sure, for a slab that may have changed form and an unsettled relaxation)", "in the same DFT with Pt₂Si₃ ending in Si, Pt at 1.4 Å, Si at 2.2 Å, which ranks 0.32 J/m² behind: contact potential −0.61 eV and work of separation 3.23 J/m², with a bare work function of 4.18 eV for Pt₂Si₃ and Pa–Si nearest across (its joined cell's furthest atom, of Pa, moved 0.68 Å; less sure, for an unsettled relaxation)", "another pair of endings ties with the first, in this ranking or in the potential's alone, so its values could have come first"], "bonding": "shortest distance across 2.82 Å (Pa–Si, the film's atom first); contacts within 1.17 times their covalent radii and 0.7 Å of both atoms' shortest: Pa–Si 25.3 per nm² at 2.82–3.25 Å, Pa–Pt 12.6 per nm² at 3.18–3.45 Å", "structure": {"cell_A": [[3.903, 0.0, 0.0], [0.0, 20.278, 0.0], [0.0, 0.0, 35.84]], "symbols": "Si Pt Si Pt Si Si Pt Si Pt Si Si Pt Si Pt Si Si Pt Si Pt Si Si Pt Si Pt Si Si Pt Si Pt Si Si Pt Si Pt Si Si Pt Si Pt Si Si Pt Si Pt Si Si Pt Si Pt Si Si Pt Si Pt Si Si Pt Si Pt Si Pa Pa Pa Pa Pa Pa Pa Pa Pa Pa Pa Pa Pa Pa Pa Pa Pa Pa Pa Pa Pa Pa Pa Pa Pa Pa Pa Pa Pa Pa Pa Pa Pa Pa Pa Pa Pa Pa Pa Pa", "substrate_atoms": 60, "positions_from_the_learned_potential_A": [[1.96, 1.15, 6.8], [0.01, 2.27, 7.48], [0.0, 0.02, 8.72], [3.89, 2.25, 10.2], [1.94, 1.13, 11.06], [0.02, 2.28, 12.6], [1.98, 1.18, 13.48], [3.9, 20.15, 14.86], [1.96, 0.77, 16.19], [0.04, 2.06, 16.72], [0.01, 4.53, 6.8], [1.96, 5.65, 7.48], [1.96, 3.4, 8.72], [1.94, 5.63, 10.2], [3.9, 4.51, 11.06], [1.95, 5.65, 12.58], [0.0, 4.56, 13.46], [1.94, 3.33, 14.85], [3.89, 4.35, 16.19], [1.94, 5.54, 17.12], [1.96, 7.91, 6.8], [0.01, 9.03, 7.48], [0.0, 6.78, 8.72], [3.89, 9.01, 10.2], [1.94, 7.89, 11.06], [0.01, 9.04, 12.59], [1.98, 7.91, 13.44], [3.76, 6.66, 14.98], [1.77, 7.72, 16.16], [3.72, 8.69, 17.21], [0.01, 11.29, 6.8], [1.96, 12.41, 7.48], [1.96, 10.15, 8.72], [1.94, 12.39, 10.2], [3.9, 11.27, 11.06], [1.96, 12.43, 12.6], [0.03, 11.32, 13.46], [1.69, 9.98, 14.9], [3.57, 10.94, 16.17], [1.6, 12.22, 16.74], [1.96, 14.67, 6.8], [0.01, 15.79, 7.48], [0.0, 13.53, 8.72], [3.89, 15.77, 10.2], [1.94, 14.65, 11.06], [0.05, 15.79, 12.58], [2.03, 14.71, 13.46], [3.61, 13.39, 14.97], [1.56, 14.51, 16.19], [3.53, 15.7, 17.12], [0.01, 18.05, 6.8], [1.96, 19.17, 7.48], [1.96, 16.91, 8.72], [1.94, 19.15, 10.2], [3.9, 18.03, 11.06], [2.01, 19.18, 12.59], [0.09, 18.05, 13.44], [1.76, 16.78, 14.99], [3.66, 17.87, 16.15], [1.74, 18.81, 17.23], [2.76, 1.43, 29.04], [2.77, 19.25, 26.63], [2.8, 1.9, 24.15], [2.53, 0.15, 21.31], [3.47, 17.75, 19.3], [0.8, 3.96, 29.04], [0.82, 1.51, 26.63], [0.85, 4.43, 24.15], [0.56, 2.22, 21.56], [3.88, 0.12, 18.76], [2.76, 6.5, 29.04], [2.77, 4.04, 26.63], [2.8, 6.96, 24.15], [2.55, 4.91, 21.71], [2.09, 3.0, 18.63], [0.8, 9.03, 29.04], [0.82, 6.57, 26.63], [0.85, 9.5, 24.15], [0.74, 7.58, 21.76], [0.07, 5.0, 19.33], [2.76, 11.57, 29.04], [2.77, 9.11, 26.63], [2.8, 12.03, 24.15], [2.99, 10.28, 21.28], [2.02, 7.61, 19.29], [0.8, 14.1, 29.04], [0.82, 11.64, 26.63], [0.85, 14.57, 24.15], [1.07, 12.34, 21.58], [1.61, 10.26, 18.75], [2.76, 16.64, 29.04], [2.77, 14.18, 26.63], [2.8, 17.1, 24.15], [2.93, 15.04, 21.72], [3.44, 13.15, 18.66], [0.8, 19.17, 29.04], [0.82, 16.71, 26.63], [0.85, 19.64, 24.15], [0.87, 17.72, 21.75], [1.53, 15.15, 19.34]], "relaxed_positions_A": [[1.96, 1.15, 6.8], [0.01, 2.27, 7.48], [0.0, 0.02, 8.72], [3.89, 2.25, 10.2], [1.94, 1.13, 11.06], [0.02, 2.32, 12.6], [1.94, 1.23, 13.45], [4.24, 20.12, 14.92], [2.38, 0.83, 16.14], [0.43, 2.08, 16.81], [0.01, 4.53, 6.8], [1.96, 5.65, 7.48], [1.96, 3.4, 8.72], [1.94, 5.63, 10.2], [3.9, 4.51, 11.06], [1.89, 5.69, 12.6], [-0.09, 4.6, 13.47], [2.28, 3.25, 14.93], [4.39, 4.33, 16.16], [2.47, 5.46, 17.14], [1.96, 7.91, 6.8], [0.01, 9.03, 7.48], [0.0, 6.78, 8.72], [3.89, 9.01, 10.2], [1.94, 7.89, 11.06], [-0.04, 9.06, 12.61], [1.92, 7.96, 13.47], [3.68, 6.63, 14.92], [1.67, 7.59, 16.21], [3.61, 8.85, 16.9], [0.01, 11.29, 6.8], [1.96, 12.41, 7.48], [1.96, 10.15, 8.72], [1.94, 12.39, 10.2], [3.9, 11.27, 11.06], [1.96, 12.43, 12.6], [0.04, 11.33, 13.44], [1.5, 9.96, 15.01], [3.33, 11.09, 16.13], [1.39, 12.33, 16.86], [1.96, 14.67, 6.8], [0.01, 15.79, 7.48], [0.0, 13.53, 8.72], [3.89, 15.77, 10.2], [1.94, 14.65, 11.06], [0.04, 15.82, 12.61], [2.02, 14.7, 13.47], [3.53, 13.38, 14.91], [1.33, 14.58, 16.16], [3.27, 15.58, 17.2], [0.01, 18.05, 6.8], [1.96, 19.17, 7.48], [1.96, 16.91, 8.72], [1.94, 19.15, 10.2], [3.9, 18.03, 11.06], [2.04, 19.22, 12.61], [0.11, 18.1, 13.47], [2.0, 16.79, 14.84], [3.93, 17.68, 16.18], [2.03, 18.88, 16.97], [2.88, 1.17, 28.84], [2.89, 18.99, 26.43], [2.93, 1.63, 23.95], [2.81, -0.35, 21.49], [3.22, 17.78, 19.35], [0.93, 3.7, 28.84], [0.94, 1.24, 26.43], [0.98, 4.17, 23.95], [0.8, 2.17, 21.46], [4.26, 0.04, 18.79], [2.88, 6.24, 28.84], [2.89, 3.78, 26.43], [2.93, 6.7, 23.95], [2.75, 4.73, 21.53], [2.48, 2.85, 18.8], [0.93, 8.77, 28.84], [0.94, 6.31, 26.43], [0.98, 9.24, 23.95], [0.81, 7.26, 21.6], [0.67, 5.08, 19.27], [2.88, 11.31, 28.84], [2.89, 8.85, 26.43], [2.93, 11.77, 23.95], [2.93, 9.82, 21.45], [2.72, 7.61, 19.31], [0.93, 13.84, 28.84], [0.94, 11.38, 26.43], [0.98, 14.31, 23.95], [1.01, 12.3, 21.48], [1.48, 10.14, 18.74], [2.88, 16.38, 28.84], [2.89, 13.92, 26.43], [2.93, 16.84, 23.95], [2.98, 14.86, 21.56], [3.24, 12.85, 18.97], [0.93, 18.91, 28.84], [0.94, 16.45, 26.43], [0.98, 19.38, 23.95], [1.01, 17.37, 21.59], [1.24, 15.13, 19.29]], "largest_force_eV_per_A": 0.485}, "notes_on_the_results": {"warnings": ["Relaxation hadn't settled in the joined cell (0.48 eV/Å)."]}, "run_times": ["structure search with the learned potential PET-MAD and D3 (100 atoms): 283 s on 16 vCPUs (AMD EPYC).", "r²SCAN+rVV10 relaxation of a slab in our DFT code, 10 runs (40 to 100 atoms): 3,624 to 5,085 s each on 16 vCPUs (Intel Xeon).", "r²SCAN+rVV10 single point of a slab in our DFT code, 4 runs (40 to 100 atoms): 655 to 2,256 s each on 16 vCPUs (Intel Xeon).", "r²SCAN+rVV10 relaxation of a slab in our DFT code, 3 runs (60 atoms): 56 to 184 s each on 16 vCPUs (AMD EPYC, Intel Xeon).", "r²SCAN+rVV10 single point of a slab in our DFT code, 3 runs (60 atoms): 58 to 80 s each on 16 vCPUs (AMD EPYC, Intel Xeon)."]}